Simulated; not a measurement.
{"material": "amorphous As₁₇Ge₆Se₅₆Te₂₁", "family": "selector and phase-change alloys", "design": {"base": "Se", "second": "Te", "second_percent": 21, "third": "Ge", "third_percent": 6, "fourth": "As", "fourth_percent": 17}, "nominal_atomic_percent": {"As": 17.0, "Ge": 6.0, "Se": 56.0, "Te": 21.0}, "method": "One cell of this glass, which learned potentials quenched from the melt and DFT then relaxed. One cell's values scatter about the glass's. The melts were cooled under a load, which was chosen to bring six trial glasses near their measured densities. So fast a quench leaves more disorder than a real glass has, and the composition may really crystallise or unmix. VASP then calculated the cells in r²SCAN+rVV10 at one k-point, without spin. A cell counts as relaxed if no force is over 0.15 eV/Å. A learned potential proposes how the ions follow a strain or a field, and directions in which it slides are pinned. That can leave one cell's modulus a fifth too high. The moduli are Voigt's averages, an upper bound. Neighbours are counted within 0.4 Å of the sum of their covalent radii but not across four-membered rings, and their means are over the atoms. The mean bond length averages each kind of bond's median. The formation energy is from the elements' crystals and molecules, whose runs had their own cutoff and k-meshes, with no correction. The electrons' responses are plain r²SCAN's. The spectrum is of independent electrons on a finer mesh, with the empty bands raised by HSE06's shift. Tauc's line is fitted where α is 100,000 to 400,000 per cm. The index is at 1550 nm, from that spectrum alone. The index leaves out the defects' absorption, below the Tauc gap or under 0.25 eV in r²SCAN. A nearly gapless cell's index can be a fifth from the others'.", "check_against_measurements": {"summary": "Against measurements on chalcogenide films and glasses, this method's mean error, and its root-mean-square error in a change, were: density 3% low and 4% (32 cases, and 1 with no value); Young's modulus 14% low and 20% (32 cases); index 7% high and 11% (18 cases); dielectric constant κ 4% high and 24% (8 cases, and 2 with no value); Tauc gap 22% low and 29% (27 cases). Over amorphous materials of all sorts, they were 1% high and 2% for 50 bond lengths, and 1% high and 13% for 53 coordination numbers. Between like materials the Tauc gap did no better than predicting no change. There were too few cases to judge dielectric constant κ. No formation energy or thermal conductivity was compared.", "properties": {"density": {"bar": "met", "least_change_taken_as_resolved": "10%"}, "Young's modulus": {"bar": "missed, with an error in a change of 20%, against a bar of 13% and 44% for predicting no change", "least_change_taken_as_resolved": "22%"}, "refractive index": {"bar": "missed, with an error in a change of 11%, against a bar of 3.5% and 22% for predicting no change", "least_change_taken_as_resolved": "13%"}, "mean bond length": {"bar": "missed, with an error in a change of 2.7% among films, against a bar of 2% and 22% for predicting no change", "least_change_taken_as_resolved": "4%"}, "mean coordination number": {"bar": "missed, with an error in a change of 13% (15% among films), against a bar of 10% and 69% for predicting no change", "least_change_taken_as_resolved": "17%"}}, "failed": {"Tauc gap, between like materials": "an error in a change of 29%, against a bar of 9% and 24% for predicting no change"}}, "atoms_in_the_cell": {"As": 18, "Ge": 6, "Se": 58, "Te": 22}, "density_g_per_cm3": 4.649, "youngs_modulus_gpa": 15.269, "mean_coordination": 2.327, "mean_bond_length_angstrom": 2.485, "formation_energy_ev_per_atom": -0.018, "refractive_index": 3.029, "tauc_gap_ev": 1.286, "bulk_modulus_gpa": 13.564, "shear_modulus_gpa": 5.817, "hse06_gap_between_levels_at_gamma_ev": 0.872, "failures": ["It gave no response to a field. The electrons didn't reach self-consistency."], "structure_from_the_learned_potential": {"cubic_cell_side_angstrom": 14.798, "positions_angstrom": {"As": [[12.26, 14.615, 10.943], [1.176, 10.242, 8.596], [2.373, 5.505, 7.434], [9.009, 4.719, 3.073], [3.508, 8.658, 10.887], [2.475, 2.514, 14.555], [14.455, 13.508, 1.126], [8.894, 6.636, 4.701], [6.745, 10.533, 11.243], [5.776, 7.711, 13.224], [5.387, 6.088, 5.585], [11.25, 14.12, 1.857], [8.549, 13.58, 11.459], [12.337, 10.388, 2.143], [13.496, 2.244, 0.804], [7.121, 1.842, 11.495], [11.079, 11.194, 12.561], [8.898, 11.312, 7.234]], "Ge": [[0.709, 5.534, 14.702], [7.83, 7.544, 1.364], [10.895, 6.064, 10.722], [12.805, 3.852, 13.013], [7.917, 6.961, 10.756], [11.196, 9.893, 5.58]], "Se": [[9.141, 5.684, 9.171], [12.678, 7.463, 9.985], [4.362, 10.904, 11.129], [12.097, 8.776, 0.319], [7.28, 11.655, 5.479], [10.674, 12.192, 5.843], [2.472, 12.271, 8.703], [10.779, 9.016, 3.413], [2.877, 8.662, 7.843], [14.535, 4.179, 5.48], [7.118, 7.86, 3.612], [4.288, 2.29, 1.342], [1.477, 0.116, 1.574], [8.013, 2.106, 1.61], [14.263, 1.996, 13.288], [10.975, 3.621, 3.743], [11.449, 6.177, 6.605], [8.775, 0.717, 10.083], [11.549, 3.775, 11.029], [0.521, 7.724, 0.831], [10.984, 13.259, 9.385], [9.692, 7.343, 12.342], [13.184, 13.604, 3.27], [10.86, 11.898, 0.976], [3.83, 1.699, 12.704], [9.351, 14.191, 3.353], [1.463, 5.815, 9.616], [3.215, 2.913, 9.612], [2.261, 3.086, 7.43], [1.238, 9.459, 10.888], [13.354, 9.748, 6.461], [2.574, 14.755, 11.764], [13.007, 9.881, 13.261], [9.718, 6.127, 1.201], [7.133, 8.878, 9.529], [1.814, 13.245, 4.974], [11.703, 13.479, 13.003], [4.709, 5.755, 7.913], [7.054, 12.493, 9.891], [8.448, 9.574, 0.326], [5.549, 11.123, 2.48], [7.587, 5.427, 6.316], [8.741, 3.085, 12.782], [6.835, 14.657, 12.862], [13.929, 5.916, 12.968], [11.525, 3.471, 0.167], [3.663, 12.628, 14.303], [5.641, 0.036, 4.425], [14.357, 13.569, 10.461], [6.226, 2.123, 7.665], [9.529, 8.978, 6.974], [2.777, 4.829, 13.817], [0.619, 11.306, 1.484], [6.053, 5.82, 11.691], [0.057, 4.076, 1.699], [5.349, 3.938, 4.473], [5.771, 6.674, 0.567], [3.404, 8.012, 13.228]], "Te": [[12.647, 5.786, 4.471], [12.782, 0.487, 6.258], [4.612, 0.814, 9.227], [1.349, 11.343, 13.892], [5.129, 11.772, 6.913], [14.623, 8.197, 4.826], [7.054, 14.768, 6.613], [13.817, 5.891, 8.348], [2.783, 8.179, 1.881], [14.406, 1.9, 4.404], [3.709, 9.712, 5.694], [3.164, 3.949, 3.097], [11.765, 10.923, 10.002], [2.374, 6.704, 4.149], [0.728, 1.046, 10.089], [3.268, 0.59, 5.05], [3.682, 13.135, 1.949], [6.168, 10.756, 0.048], [6.907, 3.35, 14.537], [0.647, 13.447, 7.217], [8.044, 14.328, 1.164], [12.968, 2.027, 8.434]]}}, "structure_relaxed_by_dft": {"cubic_cell_side_angstrom": 14.852, "positions_angstrom": {"As": [[12.642, 14.632, 11.021], [1.089, 10.212, 8.578], [2.32, 4.942, 7.338], [8.677, 4.824, 3.108], [3.627, 8.917, 10.832], [2.36, 2.63, 14.511], [14.475, 13.619, 1.357], [8.731, 6.822, 4.644], [6.836, 10.8, 11.174], [5.879, 7.925, 13.066], [5.153, 5.962, 5.485], [11.351, 14.297, 2.16], [8.744, 13.759, 11.911], [12.259, 10.569, 2.167], [13.737, 2.183, 0.569], [7.488, 2.106, 12.042], [11.209, 11.434, 12.801], [9.073, 11.276, 7.367]], "Ge": [[0.736, 5.587, 14.543], [7.81, 7.61, 1.223], [10.902, 6.228, 10.599], [12.727, 3.934, 12.984], [7.963, 7.288, 10.532], [11.444, 9.935, 5.642]], "Se": [[9.137, 5.844, 9.049], [12.772, 7.411, 9.713], [4.462, 11.199, 11.075], [12.03, 8.879, 0.425], [7.469, 11.361, 5.537], [10.981, 12.193, 6.113], [2.44, 12.213, 8.512], [10.726, 9.187, 3.497], [2.703, 8.555, 7.8], [14.287, 4.069, 5.054], [6.89, 7.809, 3.42], [4.012, 2.395, 1.435], [1.464, 0.178, 1.553], [7.791, 1.99, 1.938], [14.346, 2.174, 13.059], [10.518, 3.409, 3.763], [11.273, 6.048, 6.486], [9.318, 0.949, 10.845], [11.291, 3.941, 11.112], [0.684, 7.813, 0.508], [11.046, 13.392, 9.663], [9.751, 7.678, 12.115], [13.241, 13.551, 3.599], [10.791, 12.154, 1.099], [3.793, 1.453, 12.93], [9.444, 14.358, 3.603], [1.24, 5.346, 9.425], [3.449, 2.663, 9.846], [2.88, 2.597, 7.543], [1.309, 9.548, 10.892], [13.785, 9.644, 5.97], [2.176, 14.748, 12.276], [13.018, 9.923, 13.421], [9.635, 6.089, 1.241], [7.15, 9.217, 9.331], [1.983, 13.021, 4.769], [12.17, 13.644, 13.145], [4.507, 5.793, 7.846], [7.312, 12.918, 10.107], [8.507, 9.662, 0.293], [5.497, 11.156, 2.405], [7.377, 5.747, 6.349], [8.694, 3.626, 13.45], [7.047, 0.051, 13.308], [13.848, 6.012, 12.956], [11.612, 3.259, 0.11], [3.594, 12.539, 14.299], [5.824, 14.782, 4.457], [14.592, 13.357, 10.363], [6.704, 1.806, 7.979], [9.963, 9.012, 7.229], [2.781, 4.852, 13.608], [0.627, 11.414, 1.616], [6.108, 6.124, 11.421], [0.135, 4.133, 1.49], [5.057, 3.688, 4.706], [5.83, 6.731, 0.254], [3.5, 8.174, 13.114]], "Te": [[12.172, 5.377, 4.251], [12.55, 0.981, 7.028], [5.139, 0.689, 9.674], [1.204, 11.334, 14.045], [5.277, 11.657, 6.883], [14.088, 8.127, 3.911], [7.24, 14.579, 6.622], [13.729, 5.733, 8.032], [2.761, 8.318, 1.872], [13.774, 1.572, 4.525], [3.692, 9.659, 5.743], [2.903, 3.835, 3.278], [11.731, 11.017, 10.249], [1.765, 7.113, 4.159], [1.33, 0.507, 9.824], [3.37, 0.336, 4.822], [3.78, 13.215, 1.869], [6.172, 10.828, 14.824], [6.636, 3.327, 0.138], [0.718, 13.309, 6.948], [8.274, 14.366, 1.268], [14.017, 2.466, 8.704]]}}, "run_times": ["melt and quench on a learned NEP in LAMMPS, and an anneal on PET-MAD-S 1.6, 6 runs (96 to 104 atoms): 880 to 1,081 s each on 4 vCPUs (AMD EPYC).", "r²SCAN+rVV10 relaxation in VASP, 6 runs (96 to 104 atoms): 1,022 to 2,122 s each on 16 vCPUs (AMD EPYC).", "r²SCAN response to a field in VASP, 2 runs (96 atoms): 2,512 to 2,658 s each on 16 vCPUs (AMD EPYC).", "r²SCAN+rVV10 force constants in VASP, 2 runs (96 atoms): 553 to 613 s each on 16 vCPUs (AMD EPYC).", "r²SCAN+rVV10 elastic constants in VASP, 6 runs (96 to 104 atoms): 813 to 1,648 s each on 16 vCPUs (AMD EPYC, Intel Xeon).", "HSE06 levels in VASP, 4 runs (96 to 104 atoms): 164 to 325 s each on 16 vCPUs (AMD EPYC, Intel Xeon).", "r²SCAN optical spectrum in VASP, 4 runs (96 to 104 atoms): 478 to 1,104 s each on 16 vCPUs (AMD EPYC, Intel Xeon).", "r²SCAN response to a field in VASP, with no result, 2 runs: 160 to 8,239 s each on 16 vCPUs (AMD EPYC)."]}